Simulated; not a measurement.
{"step": "Al(CH3)I2* → AlI2* + CH3*", "face": "Al₃Ti(110)", "about": "Part of a network of reactions for the thermal atomic layer deposition of Al3Ti on itself. The slab was cut from the crystal at rev-vdW-DF2's lattice (a = 3.833, c = 8.610 Å), and is 8.1 Å thick, with its lowest 57% of atoms held and Al outermost. In rev-vdW-DF2 it had the lowest surface energy of 23 endings of 9 low-index faces that aren't polar, each in its smallest cell, at chemical potentials midway between those of the film's equilibria with its two neighbouring solids. In rev-vdW-DF2's tests of this slab with Cl, CO and an adatom, a finer k-mesh than the energies' moved an energy of adsorption by up to 0.03 eV (1.9%), a wider cell (where the site was the same) by 0.007 eV (0.5%), and more held layers by 0.07 eV (4.5%), where the percentages are of those energies' mean size.", "method": "Plane-wave PAW DFT in our DFT code. rev-vdW-DF2 made the structures and vibrations, from starts that learned potentials proposed, and r²SCAN+rVV10, optB88-vdW and RPBE are single points on those structures. optB88-vdW is close kin to rev-vdW-DF2, so their agreement shows little, and RPBE has no dispersion, so it binds large fragments too weakly. A star marks what is adsorbed. Each fragment is alone in its cell on a clean face, where a film that grows is crowded and rough. Energies are electronic, with no zero-point energy unless they say so. The slab is Al66Ti18, with its lowest 48 atoms held, in a cell of 1.40 nm² by 25 Å, with a dipole correction. Its k-mesh is 2×2 shifted for structures and 3×3 shifted for energies, which are extrapolated from a Gaussian smearing of 0.2 eV. Each energy had a search for lower electronic states. rev-vdW-DF2's also tested for a magnet, and the other methods have spin only where it found one. Wavenumbers are with the slab held still, so by the reduced mass the stretch of a bond to one of its atoms is too low, by up to about half where that atom is much the lighter. Reactants and products are each at their lowest found, and apart, from runs that aren't among those timed here. Free molecules and solids were relaxed in rev-vdW-DF2 too, in cells and meshes of their own, and each method has one cutoff for them and the slab. Atoms count as bonded within 1.22 times the sum of their covalent radii plus 0.1 Å, and hollows of different stacking aren't told apart.", "search": "The learned potential PET-MAD began 18 scans and 40 guesses with the bonds half made, and refined the lowest, which it also tried at 24 other places. Another learned potential climbed from 32 copies of the lowest tops. DFT tried 2 of the lowest paths, and a lower one may exist. Moves between sites and conformers are taken to be faster than the step. One calculator jumped between all these structures, which is the likely cause of any warning on its trajectory's energy.", "known_errors": ["Against 15 barriers of small molecules on Ru, Rh, Ir and NiAl, derived from measurements (three are those of functionals that match molecular beams, one of them RPBE), the mean absolute error was 0.41 eV (46% of the mean size) in rev-vdW-DF2, 0.50 (55%) in r²SCAN+rVV10, 0.35 (39%) in optB88-vdW and 0.16 (18%) in RPBE. On average rev-vdW-DF2 put the 7 from the gas 0.56 eV (77%) too low, the 5 splittings on the surface 0.29 eV (31%) too low and the 3 recombinations 0.28 eV (22%) too high. In rev-vdW-DF2, 29 differences between them of over 0.2 eV (0.87 on average) were 58% off, and 86% had the right sign. So rev-vdW-DF2 missed our pass mark (0.2 eV and 25%, with differences under 50% off and 85% right in sign). RPBE met it. Trends between faces are barely tested. No measured case had a halogen, a precursor or a large ligand, or was on Mo or a silicide.", "In all 26 whole reactions that were checked against tabulated enthalpies (of metal halides, carbonyls and RuO₄), all four methods put the way from the gaseous precursor to the film too far uphill, by a mean 1.6 to 1.9 eV a molecule (47% to 57% of the mean size). Their spread doesn't show this error, and how it's shared among the steps is unknown.", "A random 162 steps were searched again on PET-MAD alone, about three times as hard and from another seed. In rev-vdW-DF2 its top was over 0.1 eV lower (about 14% of a typical barrier) in 24, and that much higher in 11. Only 10 of the lower ones were converged saddles that lead to the products, and those were at most 0.5 eV lower.", "As a test of the program alone, VASP made r²SCAN+rVV10 single points on the same structures for 1099 steps of smaller fragments without spin. Its barriers differed from our DFT code's by a mean 0.004 eV (0.6% of their mean size), and by at most 0.03."], "outcome": "The top is a saddle that was converged on DFT's forces, with a negative curvature along its mode. DFT relaxations from its two sides gave the structures before and after it. Those could stop at 0.05 eV/Å, so either may be a shelf and no true minimum.", "top_above_the_reactants_eV": {"rev-vdW-DF2": 0.29, "r²SCAN+rVV10": 0.3, "optB88-vdW": 0.32, "RPBE": 0.34, "range": "0.05 eV, 16% of their mean size (0.03 eV without RPBE)"}, "top_above_the_free_molecule_eV": {"rev-vdW-DF2": -1.72, "r²SCAN+rVV10": -1.8, "optB88-vdW": -1.67, "RPBE": -0.7, "range": "1.10 eV, 75% of their mean size (0.13 eV without RPBE)", "signs": "agree"}, "reaction_energy_eV": {"rev-vdW-DF2": 0.23, "r²SCAN+rVV10": 0.28, "optB88-vdW": 0.24, "RPBE": 0.13, "range": "0.15 eV, 68% of their mean size (0.05 eV without RPBE)", "signs": "agree"}, "rates": {"about": "By transition-state theory, at kT/h over the highest in free energy of the top and the two sides, with no tunnelling, diffusion or count of equivalent paths. Where two fragments meet, a constant is per site, and is to be multiplied by both coverages. The adsorbate's atoms vibrate harmonically on a rigid slab, with imaginary modes and those under 50 cm⁻¹ raised to that, which understates the entropy of what is loosely bound.", "°C": [200, 300, 400], "forward": {"rev-vdW-DF2_zero_point_change_to_the_top_eV": -0.01, "rev-vdW-DF2_prefactor_over_the_top_at_300_°C_per_s": "1.1e+12", "log10_rate_constant_per_s": {"rev-vdW-DF2": [9.1, 9.6, 10.0], "r²SCAN+rVV10": [9.0, 9.5, 9.9], "optB88-vdW": [8.8, 9.3, 9.7], "RPBE": [8.6, 9.2, 9.6], "range": [0.5, 0.4, 0.4], "range_without_RPBE": [0.3, 0.3, 0.3]}}, "backward": {"rev-vdW-DF2_zero_point_change_to_the_top_eV": 0.0, "rev-vdW-DF2_prefactor_over_the_top_at_300_°C_per_s": "3.9e+11", "log10_rate_constant_per_s": {"rev-vdW-DF2": [11.0, 11.1, 11.2], "r²SCAN+rVV10": [11.5, 11.5, 11.5], "optB88-vdW": [10.8, 10.9, 11.0], "RPBE": [9.4, 9.8, 10.0], "range": [2.1, 1.7, 1.5], "range_without_RPBE": [0.7, 0.6, 0.5]}}, "from_the_gas": {"about": "Of an ideal gas that is trapped at every collision, and then either leaves or takes this step, on 15 sites a nm².", "collisions_per_site_and_s_at_10_Pa": [4700.0, 4300.0, 3900.0], "log10_chance_per_collision": {"rev-vdW-DF2": [0.0, 0.0, 0.0], "r²SCAN+rVV10": [0.0, 0.0, 0.0], "optB88-vdW": [0.0, 0.0, 0.0], "RPBE": [0.0, -0.2, -0.6], "range": [0.0, 0.2, 0.6], "range_without_RPBE": [0.0, 0.0, 0.0]}}}, "in_rev-vdW-DF2": {"apart": {"Al(CH3)I2*": "Al to 4 Al and 1 Ti; I to 1 Al (×2)", "AlI2*": "Al to 4 Al and 1 Ti; I to 1 Al (×2)", "CH3*": "C to 1 Al"}, "along_the_path": {"before": {"eV_against_the_top_on_the_structures_mesh": -0.28, "parting_Al1–C2_Å": 1.99, "bonded": "Al to 4 Al and 1 Ti; I to 1 Al (×2)"}, "top": {"eV_against_the_top_on_the_structures_mesh": 0.0, "parting_Al1–C2_Å": 2.58, "bonded": "Al to 4 Al and 1 Ti; C to 1 Al; I to 1 Al (×2)"}, "after": {"eV_against_the_top_on_the_structures_mesh": -0.06, "parting_Al1–C2_Å": 3.31, "bonded": "Al to 4 Al and 1 Ti; C to 1 Al; I to 1 Al"}}, "at_the_top": {"bonds_to_the_slab_Å": {"Al1–Ti(s)": [2.63], "Al1–Al(s)": [2.7, 2.84, 2.97, 3.02], "C2–Al(s)": [2.08], "I6–Al(s)": [3.11], "I7–Al(s)": [2.9]}, "own_bonds_Å": {"C2–H3": 1.1, "C2–H4": 1.1, "C2–H5": 1.11, "Al1–I6": 2.68, "Al1–I7": 2.7}, "bader_charge_e": -1.31, "bader_charges_e": {"Al1": 0.84, "C2": -0.79, "H3": 0.0, "H4": -0.01, "H5": 0.02, "I6": -0.68, "I7": -0.7}, "work_function_eV": {"clean": 4.3, "with_it": 4.5}, "d_band_centre_of_the_bonded_atoms_when_clean_eV": 1.23, "largest_move_of_a_slab_atom_Å": 0.23, "wavenumbers_cm-1": "78i 20 31 39 64 71 95 112 178 224 264 298 398 558 623 1188 1370 1388 2901 2956 2994", "structure_Å": "Al1 0.00 0.00 1.35; C2 1.54 -1.85 2.29; H3 2.54 -1.45 2.51; H4 0.86 -1.42 3.05; H5 1.53 -2.93 2.51; I6 -2.00 -0.95 2.86; I7 1.19 1.84 2.92; Ti(s) -0.06 0.14 -1.28; Al(s) -1.46 -2.03 -0.01; Al(s) 1.35 2.32 0.07; Al(s) 1.36 -2.04 0.22; Al(s) -1.42 2.27 -0.05"}}, "notes": ["No barrier was sought between the gas and its adsorbed state."], "run_times": ["a search for a fragment's poses with the learned potential PET-MAD (91 atoms): 593 s on 16 vCPUs (Intel Xeon).", "a search for a step's saddles with the learned potential PET-MAD (91 atoms): 875 s on 16 vCPUs (Intel Xeon).", "rev-vdW-DF2 search for a saddle and its ends in our DFT code, with the learned potential PET-MAD choosing the steps, 2 runs (91 atoms): 481 to 779 s each on 16 vCPUs (Intel Xeon).", "rev-vdW-DF2 relaxation of a slab in our DFT code (84 atoms): 22 s on 16 vCPUs (AMD EPYC).", "rev-vdW-DF2 single point on a slab in our DFT code, with a search for lower electronic states, 3 runs (84 to 91 atoms): 16 to 534 s each on 16 vCPUs (AMD EPYC, Intel Xeon).", "r²SCAN+rVV10 single point on a slab in our DFT code, with a search for lower electronic states, 2 runs (84 to 91 atoms): 87 to 161 s each on 16 vCPUs (AMD EPYC, Intel Xeon).", "optB88-vdW single point on a slab in our DFT code, with a search for lower electronic states, 2 runs (84 to 91 atoms): 23 to 69 s each on 16 vCPUs (AMD EPYC, Intel Xeon).", "RPBE single point on a slab in our DFT code, with a search for lower electronic states, 2 runs (84 to 91 atoms): 21 to 55 s each on 16 vCPUs (AMD EPYC, Intel Xeon).", "searches for saddles and their ends with a learned potential, and not DFT (91 atoms): 42 s on one shared H100.", "rev-vdW-DF2 force constants of an adsorbate by finite differences in our DFT code, 2 runs (91 atoms): 168 to 652 s each on 16 vCPUs (AMD EPYC, Intel Xeon)."]}